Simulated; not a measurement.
{"formula": "Zr2Ru5Si3", "space_group": "Cmc2_1", "property": "relaxed structure and formation energy", "method": {"name": "r²SCAN", "program": "dft", "known_error": "On alloys and other crystals with few anions or none in our tests, it missed measured formation enthalpies by 0.05 eV per atom and volumes by 1.5% on average. Its competing phases and elements may have used any of our builds. Put on one zero, their energies agreed within 0.13 meV per atom in nine of ten, but about one magnetic run in fifty ended in another state."}, "notes": ["A learned potential took the relaxation's first steps, and DFT finished it. No distortion of lower symmetry was looked for, except any that an order of spins or orbitals brings, so the crystal may be unstable against one.", "The hull is built from a list of measured and predicted phases of these elements, in the same method. Most of those were relaxed by a learned potential and then loosely by DFT, which in a few left the potential's cell as it was.", "In our tests the cohesive energies of 22 transition metals missed by 0.4 eV per atom on average, and a compound carries its elements' errors in proportion.", "The states at the Fermi level are averaged over about 0.1 eV.", "A label such as Zr1 counts that element's sites, in the structure's order.", "The formation energy is relative to ω-Zr (lower in r²SCAN than its usual form), hcp Ru and diamond Si.", "Our list of phases has no other structure of this formula, so none was compared."], "values": {"formation_energy_eV_per_atom": -0.737, "energy_above_hull_meV_per_atom": 50, "cohesive_energy_eV_per_atom": 6.42, "band_gap_eV": 0.0, "states_at_fermi_level_per_eV_per_atom": 0.62, "unenhanced_sommerfeld_coefficient_mJ_per_K2_per_mol_of_atoms": 1.47, "density_g_per_cm3": 8.65, "volume_Å3_per_atom": 14.82, "magnetic_order": "none", "dimensions_of_bonding": 3, "is_polar": true, "nearest_neighbours_Å": {"Ru–Si": 2.35, "Zr–Si": 2.72, "Zr–Ru": 2.78}, "neighbours": {"Zr1": "5 Si (1 at 2.72, 2 at 2.75 and 2 at 2.89 Å), 8 Ru at 2.79 to 3.34 Å and 2 Zr at 3.17 Å [1 more Si at 3.32 Å]", "Zr2": "11 Ru at 2.78 to 3.27 Å and 4 Si (2 at 2.92 and 2 at 3.11 Å)", "Ru1": "3 Si (2 at 2.40 and 1 at 2.47 Å), 5 Ru (1 at 2.61, 2 at 2.97 and 2 at 2.98 Å) and 4 Zr (2 at 2.86, 1 at 2.88 and 1 at 2.92 Å)", "Ru2": "3 Si (1 at 2.38 and 2 at 2.48 Å), 6 Ru at 2.61 to 3.05 Å and 3 Zr (2 at 2.78 and 1 at 3.17 Å)", "Ru3": "4 Si (1 at 2.36, 1 at 2.37 and 2 at 2.45 Å), 5 Ru (1 at 2.62, 2 at 2.92 and 2 at 3.05 Å) and 3 Zr (2 at 2.85 and 1 at 3.07 Å)", "Ru4": "4 Si (1 at 2.35, 1 at 2.49 and 2 at 2.64 Å), 7 Ru (1 at 2.79, 2 at 2.98 and 4 at 3.05 Å) and 4 Zr (2 at 3.27 and 2 at 3.34 Å)", "Ru5": "4 Si (1 at 2.35, 2 at 2.47 and 1 at 2.55 Å), 3 Ru (1 at 2.79 and 2 at 2.97 Å) and 5 Zr (2 at 2.79, 1 at 2.94 and 2 at 3.09 Å)", "Si1": "6 Ru (1 at 2.37, 3 at 2.47 and 2 at 2.64 Å) and 3 Zr (1 at 2.72 and 2 at 2.92 Å)", "Si2": "7 Ru at 2.35 to 2.48 Å and 2 Zr at 3.11 Å", "Si3": "5 Ru at 2.35 to 2.55 Å and 4 Zr (2 at 2.75 and 2 at 2.89 Å)"}, "shortest_distances_of_other_pairs_Å": {"Si–Si": 3.82}, "lowest_mixture_of_other_formulas": [{"formula": "ZrRu4Si2", "space_group": "Pnma", "share_of_atoms": 0.7, "formation_energy_eV_per_atom": -0.696, "structure_is_by_analogy": true}, {"formula": "ZrRuSi", "space_group": "Ima2", "share_of_atoms": 0.3, "formation_energy_eV_per_atom": -0.999, "structure_is_by_analogy": true}], "energy_above_that_mixture_meV_per_atom": 50}, "structure": {"cell": {"a": 4.058, "b": 23.655, "c": 6.177}, "sites": [["Zr", "4a", 0, 0.0154, 0], ["Zr", "4a", 0, 0.3267, 0.0095], ["Ru", "4a", 0, 0.0995, 0.3463], ["Ru", "4a", 0, 0.2053, 0.2284], ["Ru", "4a", 0, 0.2082, 0.8048], ["Ru", "4a", 0, 0.3722, 0.509], ["Ru", "4a", 0, 0.4451, 0.1539], ["Si", "4a", 0, 0.1094, 0.7449], ["Si", "4a", 0, 0.273, 0.5138], ["Si", "4a", 0, 0.4516, 0.7736]], "relaxed_in": "r²SCAN", "before_relaxation": {"source": "a calculated one from the Alexandria database", "space_group": "Cmc2_1", "cell": {"a": 4.072, "b": 23.852, "c": 6.218}, "sites": [["Zr", "4a", 0, 0.0163, 0], ["Zr", "4a", 0, 0.3272, 0.0125], ["Ru", "4a", 0, 0.0994, 0.348], ["Ru", "4a", 0, 0.2053, 0.2308], ["Ru", "4a", 0, 0.2083, 0.8067], ["Ru", "4a", 0, 0.3723, 0.5136], ["Ru", "4a", 0, 0.4454, 0.1575], ["Si", "4a", 0, 0.1097, 0.747], ["Si", "4a", 0, 0.273, 0.5158], ["Si", "4a", 0, 0.4523, 0.776]]}}, "notes_on_the_results": {"notes": ["The ZrRuSi in the mixture lies 10 meV per atom below a measured form, which is in space group P-62m (COD 1527597).", "The relaxed crystal is itself among the listed phases, one from Alexandria.", "No lower state came from starting with parallel or opposed spins."]}, "run_times": {"relaxation_and_ground_state": ["The learned potential PET-MAD, first guess at the structure, which DFT may not use (20 atoms): 14 s on 4 vCPUs (Intel Xeon).", "r²SCAN single point, 2 runs (20 atoms): 26 s (120 k-points, light settings) and 48 s (36 k-points, spin-polarised) on 4 vCPUs (Intel Xeon).", "r²SCAN single point, 10 runs (20 atoms): from 15 s to 42 s (both of those: 120 k-points, spin-polarised, light settings) on 16 vCPUs, summing to 3.7 min.", "r²SCAN relaxation (20 atoms, 120 k-points, 8 steps): 38 s on 16 vCPUs (Intel Xeon).", "r²SCAN single point with band energies (20 atoms, 160 k-points, bands at 186 k-points): 36 s on 16 vCPUs (AMD EPYC).", "Together these used 85 vCPU-minutes."]}}